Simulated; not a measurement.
{"film": "amorphous In–Zn oxide (In:Zn = 1:2)", "defect": "one added H", "method": "Plane-wave PAW DFT in VASP 6.6.1, with the potentials In_d, Ga_d_GW, Zn, O and H, at 450 eV, in a periodic amorphous cell of about 72 metal atoms, made self-consistent at the one k-point (¼, ¼, ¼). Each run begins with a rough one in PBEsol, which in a charged cell gives a BRMIX warning, as it starts from neutral atoms. Every run is a single point at a structure that r²SCAN relaxed in our DFT code, in a cell that a learned potential had quenched. A defect's structure is a minimum from a search about one site. It needn't be the lowest there, nor its charge the stable one. The cell has one defect for about 100 O, and a uniform background cancels any charge. Its O are matched to the perfect film's by the least movement, which also names any vacant site, and a distance from the defect is from the nearest of that site and its H. r²SCAN and LAK are meta-GGAs, and HSE06 is a screened hybrid. A shift is a core electron's binding energy, as XPS sees it, less its element's mean in the perfect cell. An initial-state shift has no hole, and is that of the depth of r²SCAN's 1s level, for the metals too. A shift with the hole comes from the cost in total energy of taking an electron from one atom's O 1s, In 3d, Ga 2p or Zn 2p shell and out of the cell, while the valence electrons relax, without spin, and the atoms and the other core electrons are held. That cost less the 1s level's depth is set against its mean over eight O, or two atoms of that metal, drawn at random from the perfect cell, and the difference is added to the initial-state shift. A defect's cell is aligned with the perfect one on the levels of the half of the atoms that lie furthest from the defect. The atoms described are any hydroxyl's O, the nearest metal to any H on metal and, where electrons are trapped, the nearby metal or pair of metals whose spheres gain most s electrons in r²SCAN. Beside an H, those must also match the metals that hold the electrons in our DFT code. If that leaves no O or no metal, the most changed one is added, which is that within 4 Å whose 1s level the defect moves most, up or down. In, Ga and Zn count as bonded to O within 2.65, 2.35 and 2.5 Å, and to H within 2.45, 2.2 and 2.25, and H to O within 1.3.", "film's_making": "The film is modelled by 7 cubic, periodic and stoichiometric cells of 156 atoms, with no surface and no hydrogen of their own. A learned potential cooled each from a melt, at 10 K/ps from 1,900 to 700 K, at no pressure. 1 more of this film's cells was dropped for beginning to crystallise. r²SCAN relaxed the cells to zero pressure, though a cube keeps a shear stress of about 1 GPa, and aged them: it put a vacancy (neutral, and +2) or a proton at each O, or a hydride beside each metal atom, relaxed, undid that and relaxed again, and kept any form that was over 0.04 eV lower with no O–O or metal–metal bond. A wider search can still find lower ones. A sputtered or ALD film isn't made so, and its structure may differ.", "known_errors": "An initial-state shift can have the wrong sign beside a defect: in our first 450 or so defects, r²SCAN's hole added 0.4 to 1.0 eV at a hydroxyl, and took 0.3 to 1.0 eV from a metal with trapped electrons, 0.2 ± 0.1 from a hydride's metal and 0.1 ± 0.2 from an O beside a vacancy. Beside a charged defect that was alone, with no free carriers, the shifts would be roughly 0.2 eV higher for each positive charge and lower for each negative one, which can be 100% of them, and that isn't added. The few drawn atoms leave the zero of the shifts with a hole unsure by about 0.04 eV, or 8% of a shift of 0.5 eV. In five defects' cells, a cutoff of 600 eV or four k-points moved r²SCAN's shifts by at most 0.01 eV, or 2% of their mean size. Between gases, such shifts were within about 5% of those of PySCF with all electrons, though each metal had only two or three gases. No larger cell was tried, and no second code has repeated a film.", "lab_check": "Against hydroxyls' measured O 1s shifts in eight crystalline hydroxides and oxyhydroxides, r²SCAN's were 14% (0.16 eV) off on average, mostly too small, which passes our bar of 25%. LAK's and HSE06's were 12% off. In amorphous InGaZnO₄, ZnGa₂O₄ and ZnAl₂O₄, seven separations of O 1s from a metal's line, less the same in that metal's own oxide, were 92% (0.23 eV) off in r²SCAN, which misses that bar, though the sources themselves scatter by 0.1 to 0.3 eV. The shifts of metal–metal bonds in GaSe and InSe had the right sign and were 33% too small, but are too few for a test. No shift at a vacancy or a hydride was checked.", "series": "XPS shifts: added H atoms in amorphous In–Zn oxide (In:Zn = 1:2)", "cell": {"name": "cell 7, site 140", "atoms_with_no_defect": "In24 Zn48 O84", "side_Å": 12.44, "film's_density_g/cm³": 6.17}, "charge": "−1", "hydrogen_is": "H on metal", "atoms_within_4_Å_of_the_defect_or_described_below,_by_their_numbers_in_this_cell,_xyz_in_Å": "H 156: 0.00 0.00 0.00; Zn 44: 1.27 -0.22 -1.00; Zn 60: 0.05 -1.32 1.09; O 129: 0.11 0.08 2.51; O 112: -0.18 -1.42 -2.11; In 20: 1.42 1.54 1.83; O 82: 0.58 2.72 0.33; Zn 48: -2.70 0.28 -0.72; O 132: 2.83 0.09 0.85; O 140: 1.38 -2.69 0.62; O 114: -2.84 0.16 1.28; O 104: 2.42 1.26 -1.53; O 128: -1.98 1.18 -2.25; O 75: -1.39 -2.52 1.51; Zn 43: -0.59 0.03 -3.23; O 99: 2.62 -1.64 -1.46; Zn 46: -1.73 0.37 3.03; O 146: -3.10 -1.64 -0.94; Zn 66: 3.15 -1.86 0.39; In 21: 1.11 -3.11 -1.69; Zn 29: -1.85 -2.61 -1.96; Zn 41: -3.01 2.09 1.54; In 8: 1.95 3.29 -1.17", "about_this_form": ["This form came from a search for H on metal, which usually isn't the lowest at this charge: in r²SCAN a hydroxyl beside a metal–metal bond is often lower."], "atoms": [{"line": "O 1s of atom 112", "is": "the most changed O within 4 Å", "neighbours_(and_how_many_O_each_metal_has)": "Zn at 1.87 Å (4 O), Zn at 2.06 Å (4 O), In at 2.17 Å (6 O), Zn at 2.18 Å (4 O)", "from_the_defect_Å": 2.55, "in_the_perfect_film": "Zn at 1.90 Å (4 O), Zn at 1.98 Å (4 O), Zn at 2.22 Å (4 O), In at 2.32 Å (6 O)", "moved_from_there_Å": 0.99, "initial-state_shift_in_r²SCAN_eV": -0.29, "of_which_the_change_from_the_perfect_film_eV": -0.71, "shift_with_the_hole_eV": {"r²SCAN": -0.29, "LAK": -0.31, "HSE06": -0.31}}, {"line": "Zn 2p of atom 44", "is": "the nearest metal to an H on metal", "neighbours": "O at 1.95, 2.01, 2.18 and 2.44 Å; H at 1.63 Å; nearest metal Zn at 2.65 Å", "from_the_defect_Å": 1.63, "in_the_perfect_film": "O at 1.89, 1.90, 2.02 and 2.09 Å; nearest metal Zn at 2.74 Å", "moved_from_there_Å": 0.37, "initial-state_shift_in_r²SCAN_eV": 0.74, "of_which_the_change_from_the_perfect_film_eV": 0.2, "shift_with_the_hole_eV": {"r²SCAN": 0.46, "LAK": 0.47, "HSE06": 0.43}}], "other_atoms_within_4_Å": {"columns": "the atom (and its neighbours), its distance from the defect in Å, its initial-state shift in r²SCAN, and the change in that from the perfect film, in eV", "rows": ["Zn 60 (3 O and 1 H, was 4 O) 1.71 0.20 0.19", "O 129 (InZn3) 2.51 -0.09 -0.28", "In 20 (5 O) 2.78 0.32 -0.03", "O 82 (In2Zn) 2.80 -0.26 -0.17", "Zn 48 (4 O) 2.81 0.06 -0.01", "O 132 (In2Zn3) 2.96 0.12 -0.24", "O 140 (In2Zn2) 3.08 -0.51 -0.04", "O 114 (InZn4) 3.12 0.07 -0.07", "O 104 (In2Zn2) 3.13 0.33 -0.06", "O 128 (InZn3) 3.22 0.34 0.00", "O 75 (InZn3) 3.25 -0.29 0.00", "Zn 43 (4 O) 3.28 0.23 -0.20", "O 99 (InZn3) 3.41 -0.16 0.08", "Zn 46 (4 O) 3.51 -0.18 -0.07", "O 146 (In2Zn2) 3.64 -0.14 -0.18", "Zn 66 (4 O) 3.68 0.16 -0.12", "In 21 (6 O) 3.71 -0.16 -0.03", "Zn 29 (4 O, was 3 O) 3.75 -0.28 -0.72", "Zn 41 (4 O) 3.98 0.07 -0.02", "In 8 (5 O) 4.00 -0.34 -0.01"]}, "initial-state_shifts_in_r²SCAN_of_the_cell's_84_O": {"mean_change_from_the_perfect_film_of_the_11_within_4_Å_eV": -0.15, "greatest_eV": {"here": 0.53, "at_the_same_sites_in_the_perfect_film": 0.58}, "number_over_+0.8_eV": {"here": 0, "at_the_same_sites_in_the_perfect_film": 0}}, "rough_addition_to_the_shifts_beside_the_defect_if_it_were_alone,_with_no_background_or_free_carriers,_as_a_point_charge_in_the_film's_calculated_static_permittivity_eV": -0.19, "mean_seconds_for_one_hole_on_16_vCPUs,_with_the_last_two_starting_from_r²SCAN's_orbitals": {"the start in PBEsol": 300, "r²SCAN": 724, "LAK": 697, "HSE06": 2536}, "run_times": ["r²SCAN ground state, with core levels and field gradients, in VASP, 2 runs (156 to 157 atoms): 590 to 750 s each on 16 vCPUs (AMD EPYC).", "single points with a core hole in r²SCAN, then LAK, then HSE06, in VASP, 2 runs (157 atoms): 4,047 to 4,472 s each on 16 vCPUs (AMD EPYC, Intel Xeon).", "LAK ground state, with core levels and field gradients, in VASP (157 atoms): 453 s on 16 vCPUs (AMD EPYC).", "HSE06 ground state, with core levels and field gradients, in VASP (157 atoms): 2,761 s on 16 vCPUs (AMD EPYC)."]}